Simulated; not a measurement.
{"formula": "AsCl5", "space_group": "Pmmn", "property": "refractive index and optical absorption", "method": {"name": "r²SCAN+rVV10 by independent particles, moved to HSE06's gap, without excitons, local fields, phonons or spin–orbit coupling", "program": "dft", "known_error": "In our tests on three crystals of molecules or rare-gas atoms the refractive index was 6 to 9% too high, partly because their relaxed cells are denser than the measured ones."}, "notes": ["The onsets rest on HSE06's gap, which is too narrow in such crystals, and leave out excitons, which lower a real edge and so take back much of that error, or reverse it. In our two tests, that gap lay 0.3 and 0.4 eV above the measured edge of absorption.", "Coordinates of k are in the reciprocal axes of the conventional cell.", "The remaining notes are on the crystal's structure and ground state.", "A real form can lie above another if it is made at high pressure or temperature. DFT can also misrank two forms, as r²SCAN puts rutile above anatase, and hcp Co above bcc."], "caution": "The crystal's structure or ground state is in some doubt; see the notes after the results.", "structure": {"origin_choice": 2, "cell": {"a": 7.006, "b": 7.59, "c": 6.176}, "sites": [["As", "2a", 0.25, 0.25, 0.167], ["Cl", "2a", 0.25, 0.25, 0.8197], ["Cl", "4e", 0.25, 0.5452, 0.1657], ["Cl", "4f", 0.5122, 0.25, 0.3486]], "relaxed_in": "r²SCAN+rVV10", "starting_structure": "a measured one from the Crystallography Open Database"}, "values": {"refractive_index_at_long_wavelengths": 1.87, "electronic_permittivity": 3.49, "refractive_index_at_589_nm": 1.94, "refractive_index_at_589_nm_by_polarisation": {"along a": 1.88, "along b": 2.01, "along c": 1.91}, "birefringence_at_long_wavelengths": 0.104, "birefringence_at_589_nm": 0.134, "abbe_number": null, "onset_of_direct_absorption_at_1_per_μm_eV": 2.96, "onset_above_band_gap_eV": 0.39, "onset_of_direct_absorption_at_10_per_μm_eV": 3.51, "direct_absorption_at_589_nm_per_μm": 0, "efficiency_of_an_ideal_solar_cell_0.5_μm_thick_by_direct_absorption_percent": 4.4}, "ground_state": {"method": "r²SCAN+rVV10", "program": "dft", "energy_above_hull_meV_per_atom": 20, "magnetic_order": "none"}, "notes_on_the_results": {"notes": ["Every transition is moved up by 1.00 eV, which makes the least direct gap 2.58 eV, as in HSE06. That is also its band gap.", "The transition across r²SCAN+rVV10's least direct gap, at the zone-boundary point k = (0, 0, 0.5), is forbidden or nearly so: its Kane energy 2|p|²/m is under 0.01 eV. No transition at that point up to 3.0 eV higher has a mean Kane energy of 1 eV.", "Direct absorption that is under 1 per μm, but can still matter in a thick piece, begins at the least direct gap of 2.58 eV.", "Some polarisation reaches 1 per μm at 2.86 eV, and at 3.20 eV all of them do, a spread of 0.35 eV. By axis, it is first reached at 3.19 eV along a, 2.86 eV along b and 3.20 eV along c. In between, the strongest absorption falls back to 1.4 per μm, at 3.20 eV.", "Up to 10 eV, the mean ε₂, smoothed by 0.1 eV, has peaks of 1.6 at 3.9 eV, 1.6 at 4.7 eV and 8.0 at 8.1 eV.", "The mean index rises by 0.0635 from 656 to 486 nm, for an Abbe number of 14.7, which doesn't count, since the crystal absorbs at or near those wavelengths.", "Sunlight (AM1.5G) offers 5.3 mA/cm² above the band gap of 2.58 eV, of which a film 500 nm thick on a mirror, with no reflection at its front, absorbs 2.1. With only the radiative loss of a perfect absorber with that gap, a film's efficiency would be 4.4%.", "The remaining notes are on the crystal's structure and ground state.", "Another structure of this formula, one built by analogy with a form of PCl₅, in space group P4/n, made of separate AsCl₄ and AsCl₆ groups, lies 6 meV per atom below the crystal.", "In our tests on crystals of molecules, so narrow a gap in r²SCAN+rVV10 was typically 25 to 40% narrower than HSE06's, which may itself be too narrow."]}, "run_times": {"this_property": ["HSE06 single point with band energies (12 atoms, 36 k-points, bands at 6 k-points): 18 s on 16 vCPUs (AMD EPYC).", "r²SCAN+rVV10 single point with independent-particle optics (12 atoms, 54 k-points, 109 bands, k·p interpolation between the k-points): 58 s on 4 vCPUs (AMD EPYC).", "r²SCAN+rVV10 single point with independent-particle optics (12 atoms, 54 k-points, 1 k-point for the optics, 23 empty bands): 23 s on 4 vCPUs (AMD EPYC).", "Together these used 10 vCPU-minutes."]}}